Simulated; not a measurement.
{"formula": "CaAl2Cl8", "space_group": "I4_1/acd", "property": "effective masses", "method": {"name": "r²SCAN+rVV10 without spin–orbit coupling or phonons, as the bare bands' conductivity masses, averaged over each edge's carriers at 300 K", "program": "The DFT code and BoltzTraP2 26.3.1", "known_error": "We have no test on bands as narrow as its holes', whose masses depend strongly on the functional, and whose real carriers often hop as small polarons, while in our tests the electrons' masses of 12 semiconductors were 8% off HSE06's."}, "notes": ["A carrier's mass is the harmonic mean over directions.", "The distance to the next band is the least at one k-point, among the states within 0.1 eV of the edge.", "Values are capped at 50 mₑ. A heavier mass is only rough, and the interpolation's noise can make it far too light.", "Coordinates of k are in the reciprocal axes of the conventional cell.", "The remaining notes are on the crystal's structure and ground state.", "A real form can lie above another if it is made at high pressure or temperature. DFT can also misrank two forms, as r²SCAN puts rutile above anatase, and hcp Co above bcc.", "The gap of a halide in r²SCAN+rVV10 is typically 25 to 35% too narrow, by our tests."], "caution": "The crystal's structure or ground state is in some doubt; see the notes after the results.", "structure": {"origin_choice": 2, "cell": {"a": 11.279, "c": 19.433}, "sites": [["Ca", "8a", 0, 0.25, 0.375], ["Al", "16e", 0.0248, 0, 0.25], ["Cl", "32g", 0.0866, 0.0288, 0.8386], ["Cl", "32g", 0.0913, 0.1228, 0.0066]], "relaxed_in": "r²SCAN+rVV10", "starting_structure": "a calculated one from the Materials Project"}, "values": {"electron_mass_mₑ": 0.49, "electron_masses_by_direction_mₑ": {"in the ab plane": 0.48, "along c": 0.51}, "electron_density_of_states_mass_mₑ": 0.47, "effective_density_of_conduction_states_at_300_K_per_cm3": 8.2e+18, "conduction_bottom_at": "Γ", "distance_to_the_next_conduction_band_eV": 0.18, "hole_mass_mₑ": 5.3, "hole_masses_by_direction_mₑ": {"in the ab plane": 3.7, "along c": "over 50"}, "hole_density_of_states_mass_mₑ": 7.8, "effective_density_of_valence_states_at_300_K_per_cm3": 5.4e+20, "valence_top_at": "zone-boundary point k = (0, 0, 1)", "distance_to_the_next_valence_band_eV": 0.0}, "ground_state": {"method": "r²SCAN+rVV10", "program": "dft", "energy_above_hull_meV_per_atom": 9, "magnetic_order": "none"}, "notes_on_the_results": {"notes": ["Holes, whose edge lies at the zone-boundary point k = (0, 0, 1): 3.68 mₑ in the ab plane and 57 along c, with a harmonic mean of 5.34. Their density-of-states mass, with all bands and valleys, is 7.76 mₑ. Two bands meet at the edge, to within 5 meV.", "The remaining notes are on the crystal's structure and ground state.", "Another structure of this formula, one built by analogy with a form of SrAl₂Cl₈, in space group P2/c, lies 7 meV per atom below the crystal."]}, "run_times": {"this_property": ["r²SCAN+rVV10 single point with band energies, 5 runs (44 atoms, 2×2×2 k-mesh): from 20 s (bands at 12 k-points) to 2.7 min (bands at 320 k-points) on 16 vCPUs (AMD EPYC), summing to 8.6 min.", "BoltzTraP2, band interpolation and Boltzmann transport (44 atoms, 23 bands, 178 irreducible k-points): 5 s on 4 vCPUs (AMD EPYC).", "Together these used 2.3 vCPU-hours."]}}